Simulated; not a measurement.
{"formula": "Tl3Ca2PaS6", "space_group": "C2/m", "property": "effective masses", "method": {"name": "r²SCAN+rVV10 without spin–orbit coupling or phonons, as the bare bands' conductivity masses, averaged over each edge's carriers at 300 K", "program": "Our DFT code and BoltzTraP2 26.3.1"}, "notes": ["A carrier's mass is the harmonic mean over directions.", "The distance to the next band is the least at one k-point, among the states within 0.1 eV of the edge.", "A density-of-states mass gives the effective density of states at 300 K, and can lie under the conductivity mass where a band isn't parabolic.", "In reality an actinide's 5f bands are much changed by spin–orbit coupling and by correlation, which are left out, so the figures for any edge that is made of them are only a rough guide.", "Coordinates of k are in the reciprocal axes of the conventional cell.", "The remaining notes are on the crystal's structure and ground state.", "Few compounds of Pa have been made, so a missing competing phase is likelier than usual.", "The gap in r²SCAN+rVV10 is typically 20 to 30% too narrow, by our tests.", "With spin–orbit coupling a gap in r²SCAN+rVV10 is usually too narrow, so it needn't be nearer the real one than the gap without."], "caution": "Some of these results are doubtful; see the notes after them.", "values": {"electron_mass_mₑ": 29, "electron_masses_by_direction_mₑ": {"at 17° from a": 26, "along b": 28, "at 17° from the normal to the ab plane": 33}, "electron_density_of_states_mass_mₑ": 16, "effective_density_of_conduction_states_at_300_K_per_cm3": 1.6e+21, "conduction_bottom_at": "zone-boundary point k = (0, 1, 0.5)", "distance_to_the_next_conduction_band_eV": 0.0, "hole_mass_mₑ": 0.72, "hole_masses_by_direction_mₑ": {"at 4° from the normal to the ab plane": 0.38, "at 4° from a": 1.2, "along b": 1.4}, "hole_density_of_states_mass_mₑ": 0.83, "effective_density_of_valence_states_at_300_K_per_cm3": 1.9e+19, "valence_top_at": "zone-boundary point k = (0, 0, 0.5)", "distance_to_the_next_valence_band_eV": 0.59}, "structure": {"cell": {"a": 7.016, "b": 12.118, "c": 7.759, "beta": 107.28}, "sites": [["Tl", "2a", 0, 0, 0], ["Tl", "4g", 0, 0.3296, 0], ["Ca", "4h", 0, 0.1661, 0.5], ["Pa", "2d", 0, 0.5, 0.5], ["S", "4i", 0.2562, 0, 0.7069], ["S", "8j", 0.2232, 0.3437, 0.7]], "relaxed_in": "r²SCAN+rVV10", "starting_structure": "a calculated one from the Alexandria database"}, "ground_state": {"method": "r²SCAN+rVV10", "program": "our DFT code", "energy_above_hull_meV_per_atom": 0, "magnetic_order": "none"}, "repeats": [{"of": "a calculation of effective masses", "report": ["Carrier masses, on the structure that our DFT code relaxed, by BoltzTraP2 on VASP's bands in r²SCAN+rVV10 without spin–orbit coupling, whose gap is 1.77 eV. They are averaged over the carriers in all of a band edge's valleys at 300 K, with one relaxation time. Below, k is in the reciprocal axes of the conventional cell.", "Electrons, whose edge lies at the zone-boundary point k = (0, 1, 0.5): 27.0 mₑ at 16° from a, 29.0 along b and 34.1 at 16° from the normal to the ab plane, with a harmonic mean of 29.7. Their density-of-states mass, with all bands and valleys, is 16.1 mₑ. At the edge's own wavevector, the next band lies 0.33 eV higher. Among the states within 0.1 eV of the edge, that vertical distance falls to about 0.01 eV.", "Holes, whose edge lies at the zone-boundary point k = (0, 0, 0.5): 0.38 mₑ at 4° from the normal to the ab plane, 1.17 at 4° from a and 1.40 along b, with a harmonic mean of 0.71. Their density-of-states mass, with all bands and valleys, is 0.83 mₑ. At the edge's own wavevector, the next band lies 0.70 eV lower. Among the states within 0.1 eV of the edge, that vertical distance falls to about 0.59 eV.", "Each run chooses its own uniform k-mesh, which here has 180 points, so part of any difference from another run may be the mesh's.", "In reality an actinide's 5f bands are much changed by spin–orbit coupling and by correlation, which are left out, so the figures for any edge that is made of them are only a rough guide."], "run_times": {"this_calculation": ["BoltzTraP2, band interpolation and Boltzmann transport (12 atoms, 7 bands, 657 irreducible k-points): 30 s on 4 vCPUs (AMD EPYC)."]}}], "notes_on_the_results": {"notes": ["HSE06 puts the conduction bottom at zone-boundary point k = (0, 0, 0.5), so the electrons' masses may differ from these.", "With spin–orbit coupling the conduction bottom is at Γ, so the electrons' masses may differ from these."], "on_the_method": {"known_error": "We have no test on bands as narrow as its electrons', whose masses depend strongly on the functional, and whose real carriers often hop as small polarons."}}, "run_times": {"this_property": ["Our DFT code, r²SCAN+rVV10 single point with band energies, 6 runs (12 atoms, 30 k-points): from 7 s (bands at 55 k-points) to 50 s (bands at 320 k-points) on 16 vCPUs, summing to 1.8 min.", "BoltzTraP2, band interpolation and Boltzmann transport (12 atoms, 7 bands, 657 irreducible k-points): 25 s on 4 vCPUs (AMD EPYC).", "Together these used 30 vCPU-minutes."]}}